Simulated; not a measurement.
{"formula": "Ca(SCN)2·4H2O", "space_group": "P3_221", "property": "band gap", "method": {"name": "HSE06, without phonons or spin–orbit coupling, but for the values that name the coupling", "program": "dft"}, "structure": {"cell": {"a": 7.843, "c": 12.481}, "sites": [["Ca", "3a", 0.0017, 0, "2/3"], ["C", "6c", 0.2216, 0.7418, 0.782], ["O", "6c", 0.0154, 0.8167, 0.493], ["O", "6c", 0.0203, 0.3152, 0.6772], ["N", "6c", 0.1358, 0.7986, 0.7303], ["H", "6c", 0.0785, 0.423, 0.9622], ["H", "6c", 0.1002, 0.7917, 0.1552], ["H", "6c", 0.1159, 0.4331, 0.639], ["H", "6c", 0.1244, 0.7898, 0.4965], ["S", "6c", 0.3249, 0.66, 0.1915]], "relaxed_in": "r²SCAN+rVV10", "starting_structure": "a measured one from the Crystallography Open Database"}, "values": {"band_gap_eV": 5.66, "gap_type": "direct", "valence_top_at": "Γ", "conduction_bottom_at": "Γ", "least_direct_gap_eV": 5.66, "band_gap_with_spin_orbit_eV": 5.66}, "ground_state": {"method": "r²SCAN+rVV10", "program": "dft", "energy_above_hull_meV_per_atom": 120, "band_gap_eV": 4.81, "magnetic_order": "none"}, "notes_on_the_results": {"notes": ["Spin–orbit coupling doesn't change the gap in r²SCAN on this structure, and so is taken not to change HSE06's."], "on_the_method": {"known_error": "In our tests on crystals other than halides to which it gave 4 to 6 eV, HSE06 missed 14 measured band gaps by 0.4 eV on average, nearly always too narrow, and 28 edges of absorption by as much, either way."}}, "run_times": {"this_property": ["HSE06 single point with band energies (57 atoms, 9 k-points, bands at 5 k-points): 72 s on 16 vCPUs (AMD EPYC).", "r²SCAN single point (57 atoms, 18 k-points): 29 s on 4 vCPUs (AMD EPYC).", "r²SCAN single point (57 atoms, 75 k-points): 20 s on 16 vCPUs (AMD EPYC).", "r²SCAN single point with band energies, 2 runs (57 atoms, 18 k-points): 12 s (bands at 3 k-points) and 31 s (bands at 29 k-points) on 16 vCPUs (AMD EPYC).", "r²SCAN+SOC single point with band energies (57 atoms, 18 k-points, with a search for the band edges over many further k-points): 2.1 min on 16 vCPUs (AMD EPYC).", "Together these used 72 vCPU-minutes.", "Of these, the runs added for a study of the band edges with spin–orbit coupling (methods run: r²SCAN, r²SCAN+SOC) used 52 vCPU-minutes.", "A calculation may also rest on runs that weren't added for it."]}}